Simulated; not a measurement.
{"formula": "CdZn4Te5", "space_group": "P3m1", "property": "Bader charges", "method": {"name": "r²SCAN+rVV10, with Bader's analysis of the density", "program": "our DFT code", "known_error": "In our tests on over 100 crystals, our DFT code's and VASP's mean charges of an element differed by 0.01 e in the median, and by about 0.3 e at most, in perchlorates, where our DFT code's match a calculation with all the electrons."}, "notes": ["A Bader charge is not an oxidation state: in a salt it's usually smaller, and in an alloy it also counts how the atoms share the space.", "Our own script averages the atoms' charges, and gives any maximum of the density on a bond between two like atoms of a non-metal or metalloid to those atoms.", "The values leave out spin–orbit coupling.", "The remaining notes are on the crystal's structure and ground state.", "The gap in r²SCAN+rVV10 is typically 20 to 30% too narrow, by our tests.", "With spin–orbit coupling a gap in r²SCAN+rVV10 is usually too narrow, so it needn't be nearer the real one than the gap without."], "caution": "The crystal's structure or ground state is in some doubt; see the notes after the results.", "values": {"mean_charges_e": {"Cd": 0.58, "Zn": 0.61, "Te": -0.6}, "mean_basin_volumes_Å3": {"Cd": 23.4, "Zn": 17.0, "Te": 40.4}}, "structure": {"cell": {"a": 4.34, "c": 35.983}, "sites": [["Cd", "1a", 0, 0, 0], ["Cd", "1a", 0, 0, 0.2073], ["Zn", "1a", 0, 0, 0.4069], ["Zn", "1a", 0, 0, 0.602], ["Zn", "1a", 0, 0, 0.7971], ["Zn", "1b", "1/3", "2/3", 0.1017], ["Zn", "1b", "1/3", "2/3", 0.3093], ["Zn", "1b", "1/3", "2/3", 0.5044], ["Zn", "1b", "1/3", "2/3", 0.6995], ["Zn", "1b", "1/3", "2/3", 0.8944], ["Te", "1a", 0, 0, 0.0779], ["Te", "1a", 0, 0, 0.2852], ["Te", "1a", 0, 0, 0.4802], ["Te", "1a", 0, 0, 0.6754], ["Te", "1a", 0, 0, 0.8705], ["Te", "1b", "1/3", "2/3", 0.1748], ["Te", "1b", "1/3", "2/3", 0.3827], ["Te", "1b", "1/3", "2/3", 0.5778], ["Te", "1b", "1/3", "2/3", 0.7729], ["Te", "1b", "1/3", "2/3", 0.9675]], "relaxed_in": "r²SCAN+rVV10", "starting_structure": "a calculated one from the Alexandria database"}, "ground_state": {"method": "r²SCAN+rVV10", "program": "our DFT code", "energy_above_hull_meV_per_atom": 18, "magnetic_order": "none"}, "notes_on_the_results": {"notes": ["The remaining notes are on the crystal's structure and ground state.", "The ground state's band edges weren't searched for again with spin–orbit coupling, so its gap with that may be too wide."]}, "run_times": {"this_property": ["Our DFT code, r²SCAN+rVV10 single point with Bader charges (20 atoms, 144 k-points): 30 s on 16 vCPUs (AMD EPYC)."]}}